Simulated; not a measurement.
{"formula": "HoScS3", "space_group": "Pnma", "property": "band gap", "method": {"name": "HSE06, without phonons or spin–orbit coupling", "program": "our DFT code", "known_error": "In our tests on six semiconductors with 4f electrons in the core, HSE06's gap was narrower than the measured one, mostly an edge of absorption, by 0.35 eV on average and by up to 0.6."}, "notes": ["Real 4f levels can lie within the gap, and absorb light below it.", "Coordinates of k are in the reciprocal axes of the conventional cell.", "The remaining notes are on the crystal's structure and ground state.", "Ho is calculated as trivalent, with its 4f electrons held in the core, so their moment and levels are left out. Its PAW file is pslibrary's, regenerated with an added f projector that was set by agreement with VASP."], "structure": {"cell": {"a": 6.975, "b": 9.511, "c": 6.353}, "sites": [["Ho", "4c", 0.1008, 0.25, 0.4585], ["Sc", "4a", 0, 0, 0], ["S", "4c", 0.4504, 0.25, 0.6467], ["S", "8d", 0.1843, 0.5722, 0.6761]], "relaxed_in": "r²SCAN", "starting_structure": "a calculated one from the Materials Project"}, "values": {"band_gap_eV": 2.72, "gap_type": "indirect", "valence_top_at": "Γ", "conduction_bottom_at": "zone-boundary point k = (0.5, 0, 0.5)", "least_direct_gap_eV": 2.96, "least_direct_gap_at": "Γ"}, "ground_state": {"method": "r²SCAN", "program": "our DFT code", "energy_above_hull_meV_per_atom": 9, "band_gap_eV": 2.1, "magnetic_order_without_4f_moments": "none"}, "notes_on_the_results": {"notes": ["The remaining notes are on the crystal's structure and ground state.", "The crystal's relaxation began in space group Pna2_1 with 20 atoms in the primitive cell, and ended within 0.03 Å of the higher symmetry of space group Pnma."]}, "run_times": {"this_property": ["Our DFT code, HSE06 single point with band energies (20 atoms, 24 k-points, bands at 4 k-points): 3.1 min on 16 vCPUs (AMD EPYC)."]}}